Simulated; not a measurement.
{"formula": "Sc3Zr3FeTe2", "space_group": "P-62m", "property": "altermagnetism and spin splitting", "method": {"name": "r²SCAN", "program": "dft", "known_error": "Its classing of a given order agreed with a second analysis for all 137 antiferromagnets in our tests, so it is as sure as the calculated order and structure."}, "notes": ["The values leave out spin–orbit coupling.", "The remaining notes are on the crystal's structure and ground state.", "r²SCAN can give a metal moments that are too large, or that the real one lacks, and can choose the wrong order."], "structure": {"cell": {"a": 7.753, "c": 3.677}, "sites": [["Sc", "3f", 0.2396, 0, 0], ["Zr", "3g", 0.598, 0, 0.5], ["Fe", "1b", 0, 0, 0.5], ["Te", "2c", "1/3", "2/3", 0]], "relaxed_in": "r²SCAN", "starting_structure": "a calculated one from the Open Quantum Materials Database"}, "values": {"is_altermagnet": false, "largest_spin_moment_within_a_sphere_μB": 2.28}, "ground_state": {"method": "r²SCAN", "program": "dft", "energy_above_hull_meV_per_atom": 95, "magnetic_order": "antiferromagnetic"}, "notes_on_the_results": {"notes": ["In the calculated order, spins are parallel out to 7.35 Å, and opposed in 2/3 of the Fe–Fe pairs at 7.75 Å and in 2/3 at 8.58 Å. The real crystal's pattern can be another.", "It isn't an altermagnet, since a translation takes one spin's atoms to the other's, which makes the two spins' bands the same at every k-point. None of the orders that were searched is one."]}}